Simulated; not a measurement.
{"formula": "Ca8Mg", "space_group": "I4/mmm", "property": "Bader charges", "method": {"name": "r²SCAN, with Bader's analysis of the density", "program": "our DFT code", "known_error": "In our tests on over 100 crystals, our DFT code's and VASP's mean charges of an element differed by 0.01 e in the median, and by about 0.3 e at most, in perchlorates, where our DFT code's match a calculation with all the electrons."}, "notes": ["Sites are numbered by element in the order of the structure's list, and are given only where an element's atoms differ by 0.05 e or more.", "A Bader charge is not an oxidation state: in a salt it's usually smaller, and in an alloy it also counts how the atoms share the space.", "Our own script averages the atoms' charges, and gives any maximum of the density on a bond between two like atoms of a non-metal or metalloid to those atoms.", "Electrons between the atoms, as in an electride, count as an atom's unless the density has a maximum there."], "values": {"mean_charges_e": {"Ca": 0.29, "Mg": -2.34}, "charges_of_unlike_sites_e": {"Ca1": -0.27, "Ca2": 0.86}, "mean_basin_volumes_Å3": {"Ca": 36.3, "Mg": 71.0}}, "structure": {"cell": {"a": 11.581, "c": 5.392}, "sites": [["Ca", "8h", 0.3401, 0.3401, 0], ["Ca", "8i", 0.3281, 0, 0], ["Mg", "2a", 0, 0, 0]], "relaxed_in": "r²SCAN", "starting_structure": "a calculated one from the Alexandria database"}, "ground_state": {"method": "r²SCAN", "program": "our DFT code", "energy_above_hull_meV_per_atom": 26, "magnetic_order": "none"}, "run_times": {"this_property": ["Our DFT code, r²SCAN single point with Bader charges (9 atoms, 320 k-points): 16 s on 4 vCPUs (AMD EPYC)."]}}